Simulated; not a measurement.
{"formula": "Sc3MnIr4", "space_group": "P4/mmm", "property": "magnetic ground state among collinear orders", "method": {"name": "r²SCAN", "program": "dft", "known_error": "On metals of V to Ni other than oxides and halides in our tests, it told rightly whether a magnet has a net moment or is an antiferromagnet in 82 of 96, made strong magnets' net moments 14% too large on average, and gave moments to 13 of 22 that have no magnetic order. Its competing phases and elements may have used any of our builds. Put on one zero, their energies agreed within 0.13 meV per atom in nine of ten, but about one magnetic run in fifty ended in another state."}, "notes": ["The moments are spins alone, and a site's is that within a sphere whose radius is about 0.4 of its atom's shortest bond.", "A label such as Ir2 counts that element's sites, in the structure's order.", "The values with spin–orbit coupling rest on a further run, with no atom moved and the spins started along c. All the others leave it out.", "Plain r²SCAN's moments in the antiferromagnetic metals that we tested were about right where the measured ones are large, but 1 to 2 μB too high where those are about 2 μB or less. Plain r²SCAN also gives moments, small or large, to many metals that have no magnetic order."], "caution": "Some of these results are doubtful; see the notes after them.", "structure": {"cell": {"a": 3.184, "c": 12.593}, "sites": [["Sc", "1a", 0, 0, 0], ["Sc", "2g", 0, 0, 0.2579], ["Mn", "1b", 0, 0, 0.5], ["Ir", "2h", 0.5, 0.5, 0.128], ["Ir", "2h", 0.5, 0.5, 0.3844]], "relaxed_in": "r²SCAN", "starting_structure": "a calculated one from the Alexandria database"}, "values": {"magnetic_order": "antiferromagnetic", "kind_of_order_is_decided_in_this_method": false, "net_moment_μB_per_formula_unit": 0.0, "site_moments_μB": {"Mn": [3.98, -3.98], "Ir2": [0.14, -0.14]}, "with_spin_orbit": {"sizes_of_spin_moments_μB": {"Mn": 3.96}}, "without_it_on_the_same_k_points": {"sizes_of_spin_moments_μB": {"Mn": 3.98}}, "list_of_orders": [{"order": "parallel spins", "energy_meV_per_magnetic_atom": 0}, {"order": "the ground state's order (spins opposed in half of the Mn–Mn pairs at 3.18 Å, half at 4.50 Å and none at 12.61 Å)", "energy_meV_per_magnetic_atom": 1.0}, {"order": "spins opposed in half of the Mn–Mn pairs at 3.18 Å, half at 4.50 Å and all at 12.61 Å", "energy_meV_per_magnetic_atom": 3.4}, {"order": "spins opposed in none of the Mn–Mn pairs at 3.18 Å, none at 4.50 Å and all at 12.61 Å", "energy_meV_per_magnetic_atom": 7.1}, {"order": "spins opposed in all of the Mn–Mn pairs at 3.18 Å, none at 4.50 Å and none at 12.61 Å", "energy_meV_per_magnetic_atom": 111}]}, "ground_state": {"method": "r²SCAN", "program": "dft", "energy_above_hull_meV_per_atom": 36}, "notes_on_the_results": {"notes": ["By their coarse meshes of k-points, the list's energies can be several meV off.", "The magnetic order is undecided, since the lowest states are too close to rank with confidence. One of them has a net moment of 4.5 μB per formula unit, and the values are for another. Spins are opposed in half of the Mn–Mn pairs at 3.18 Å and in half at 4.50 Å. The spins form (110) layers 2.3 Å apart, two up and two down.", "This is the lowest state found from eight collinear starts. The list's distances and energies, per Mn, are from rougher runs with fewer k-points, on the structure relaxed from parallel spins. With the two compared states relaxed and with the full k-points, this state lies 1.6 meV per Mn below parallel spins. The list leaves out further states, from +49 up.", "By our own fit to the orders' energies, the couplings compete. So a non-collinear order, which this search leaves out, is likely to be lower."]}}